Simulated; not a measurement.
{"formula": "Y3Fe2Co7", "space_group": "R-3m", "property": "magnetic ground state among collinear orders", "method": {"name": "r²SCAN", "program": "dft", "known_error": "On metals of V to Ni other than oxides and halides in our tests, it told rightly whether a magnet has a net moment or is an antiferromagnet in 82 of 96, made strong magnets' net moments 14% too large on average, and gave moments to 13 of 22 that have no magnetic order. Its competing phases and elements may have used any of our builds. Put on one zero, their energies agreed within 0.13 meV per atom in nine of ten, but about one magnetic run in fifty ended in another state."}, "notes": ["The moments are spins alone, and a site's is that within a sphere whose radius is about 0.4 of its atom's shortest bond.", "A label such as Y1 counts that element's sites, in the structure's order.", "Moments that are too large can reverse the polarisation's sign, as they do in iron.", "r²SCAN puts the magnetic metals Cr, Fe and Co too low in energy beside many of their compounds, so one that has been made can seem unstable, most of all where that element is among its competing phases.", "In our tests r²SCAN made most magnetic metals' net moments too large, a few by over half. A weak moment can be several times too large, and even a large one may not be real."], "caution": "Some of these results are doubtful; see the notes after them.", "structure": {"cell": {"a": 5.115, "c": 23.572}, "sites": [["Y", "3a", 0, 0, 0], ["Y", "6c", 0, 0, 0.1421], ["Fe", "6c", 0, 0, 0.3323], ["Co", "3b", 0, 0, 0.5], ["Co", "18h", 0.1684, 0.8316, 0.2513]], "relaxed_in": "r²SCAN", "starting_structure": "a calculated one from the Open Quantum Materials Database"}, "values": {"magnetic_order": "ferromagnetic", "kind_of_order_is_decided_in_this_method": true, "net_moment_μB_per_formula_unit": 14.15, "magnetisation_T": 0.93, "site_moments_μB": {"Y1": -0.29, "Y2": -0.32, "Fe": 2.87, "Co1": 1.79, "Co2": 1.66}, "spin_polarisation_at_fermi_level_percent": -34, "list_of_orders": [{"order": "parallel spins", "energy_meV_per_magnetic_atom": 0}, {"order": "spins opposed in none of the Co2–Fe pairs at 2.42 Å, all at 2.44 Å and none of the Co1–Co2 pairs at 2.47 Å", "energy_meV_per_magnetic_atom": 150}, {"order": "spins opposed in all of the Co2–Fe pairs at 2.42 Å, none at 2.44 Å and none of the Co1–Co2 pairs at 2.47 Å", "energy_meV_per_magnetic_atom": 190}, {"order": "Co opposed to Fe (spins opposed in all of the Co2–Fe pairs at 2.42 Å, all at 2.44 Å and none of the Co1–Co2 pairs at 2.47 Å)", "energy_meV_per_magnetic_atom": 265}]}, "ground_state": {"method": "r²SCAN", "program": "dft", "energy_above_hull_meV_per_atom": 41}, "notes_on_the_results": {"notes": ["By their coarse meshes of k-points, the list's energies can be several meV off.", "The polarisation is averaged over about 0.1 eV, and is negative since it favours the minority spin.", "The opposed moments on Y are too small to count in the order's name, and over 0.5 μB they would make it ferrimagnetic.", "This is the lowest state found from 14 collinear starts. The list's distances and energies, per Fe or Co atom, are from rougher runs with fewer k-points, on the structure relaxed from parallel spins. With the two compared states relaxed and with the full k-points, the best other state lies 126 meV per Fe or Co atom higher. The list leaves out further states, from +200 up."]}}